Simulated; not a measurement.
{"formula": "Ni8Zn2In", "space_group": "C2/m", "property": "magnetocrystalline anisotropy and orbital moments", "method": {"name": "r²SCAN with spin–orbit coupling, in the projected form, by second variation, summed by tetrahedra, without the spins' canting", "program": "dft", "known_error": "On 20 ferromagnetic metals in our tests, given their measured structures and orders, it had the measured easy direction for 16 and the anisotropy constant within a factor of two for 10, but another order can reverse its sign. r²SCAN has no unique form for spins that can tilt. On 60 random magnets with small cells, in the DFT code but with smearing, older PAW data and coarser k-meshes, the spin–orbit part in its multicollinear form, which we trust less, differed from the projected form's by a median of 21%, and had the other sign for 6."}, "notes": ["The anisotropy is for 0 K, and includes the dipolar energy. We haven't tested the orbital moments against measurements.", "An element's sites are numbered as they come in the structure."], "caution": "Some of these results are doubtful; see the notes after them.", "values": {"anisotropy_constant_MJ_per_m3": 0.032, "anisotropy_energy_meV_per_magnetic_atom": 0.0032, "easy_axis": "[1 0 0.85]", "hard_axis": "b", "direction_is_clear_of_the_k_point_error": false, "spin_magnetisation_T": 0.24, "orbital_moments_μB": {"spins along [1 0 0.85]": {"Ni1": 0.037, "Ni2": 0.026, "Ni3": 0.034, "Ni4": 0.025}, "spins along [−0.05 0 1]": {"Ni1": 0.027, "Ni2": 0.03, "Ni3": 0.025, "Ni4": 0.034}}}, "structure": {"cell": {"a": 12.919, "b": 3.623, "c": 5.685, "beta": 105.47}, "sites": [["Ni", "4i", 0.0921, 0, 0.4673], ["Ni", "4i", 0.1849, 0, 0.91], ["Ni", "4i", 0.3582, 0, 0.8072], ["Ni", "4i", 0.4543, 0, 0.2871], ["Zn", "4i", 0.2736, 0, 0.3554], ["In", "2a", 0, 0, 0]], "relaxed_in": "r²SCAN", "starting_structure": "a calculated one from the Alexandria database"}, "ground_state": {"method": "r²SCAN", "program": "dft", "energy_above_hull_meV_per_atom": 60, "magnetic_order": "ferromagnetic", "kind_of_order_is_decided_in_this_method": false}, "notes_on_the_results": {"notes": ["Spin–orbit coupling is added to the collinear state by second variation. In r²SCAN the spin moments within atomic spheres are Ni1 0.38, Ni2 0.40, Ni3 0.36, Ni4 0.37 μB.", "The easiest direction comes out as [1 0 0.85]. Spins along [−0.05 0 1] cost 0.0032 meV per magnetic atom more, and along b, the hardest, 0.0511. The barrier between the first two is K = 0.032 MJ/m³, to within about 0.023 from the k-points and how they are summed. K is too near its error, so which direction is easier isn't settled.", "In meV per magnetic atom, the energy along [−0.05 0 1] less that along [1 0 0.85] is made of +0.0006 from spin–orbit coupling in second variation with smearing, +0.0027 from removing the smearing and +0.0000 from the dipolar fields between the atoms (without a sample's shape). Half the change in each element's spin–orbit energy is Ni −0.0008, Zn +0.0009, In +0.0008. That splits what two elements cause together equally between them, and would add up to the first part if second order were exact. Here the shares add up to +0.0010, which is far from it, so they are at best a rough guide to which element causes the anisotropy.", "Orbital moments are means over a site's atoms, projected on orthogonalised (Löwdin) atomic orbitals, in second variation, and positive where parallel to the atom's spin.", "The anisotropy field 2|K|/M would be 0.340 T and the hardness 0.84, but no field, magnetic hardness or energy product is given as a value, since K's sign isn't settled.", "The dipolar part is summed over the spin density of the run without spin–orbit coupling. It leaves out each atom's field on itself, taking an atom to be all the points that lie nearest to it.", "In its projected form, r²SCAN sees the spin density only along the direction that is being tested, so a tilt of the spins away from that direction has no exchange field. Symmetry lets the spins cant when they lie along some of these directions. The projected form leaves out the energy of that canting, which can exceed the whole anisotropy, and reverse its sign.", "The finest k-mesh has 2,688 points. The directions' energies are summed on it by tetrahedra, which have no smearing but converge more slowly with the k-mesh. The density, the spin and orbital moments and the elements' shares have a Gaussian smearing of 0.1 eV. The PAW data and the cutoff, of 528 eV, are the defaults of the DFT code.", "The remaining notes are on the crystal's structure and ground state.", "The magnetic order is undecided, since the lowest states are too close to rank with confidence. DFT often gives a metal weak moments that the real one lacks, so this one's may not be real."]}, "run_times": {"this_property": ["r²SCAN single point (11 atoms, 336 k-points, spin-polarised): 72 s on 8 vCPUs (Intel Xeon).", "NumPy and SciPy, dipolar sum over the spin density: 10 s on 8 vCPUs (Intel Xeon).", "r²SCAN single point with force-theorem magnetic anisotropy, continued from the converged state (11 atoms, 336 k-points, 2,688-point k-mesh for the non-self-consistent bands, spin-polarised): 13 min on 8 vCPUs (Intel Xeon).", "Together these used 1.9 vCPU-hours."]}}